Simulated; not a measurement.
{"formula": "Ca0.75Ba0.25F2", "space_group": "Pnma", "property": "random alloy", "of": {"alloy": "Ca1-xBaxF2", "x": 0.25}, "method": {"name": "r²SCAN on a special quasirandom cell of 120 atoms, at 0 K and without the entropy of mixing; the gap is HSE06's without spin–orbit coupling, self-consistent on one k-point, plus what a dense mesh adds in the end members, and with degenerate band edges averaged", "program": "The DFT code, and icet 4.0 for the arrangement"}, "notes": ["The formation energy is relative to fcc Ca, bcc Ba and F₂ molecules."], "caution": "Some of these results are doubtful; see the notes after them.", "values": {"band_gap_eV": 9.29, "band_gap_with_spin_orbit_eV": 9.28, "gap_type": null, "bowing_at_this_x_eV": null, "end_members_gaps_in_this_structure_eV": {"CaF2": 10.02, "BaF2": 9.12}, "mixing_energy_meV_per_atom": 33.9, "interaction_parameter_eV_per_shared_site": 0.542, "formation_energy_eV_per_atom": -4.165, "density_g_per_cm3": 4.1, "volume_Å3_per_atom": 13.83, "volume_above_vegards_law_percent": 2.1}, "structure": {"cell": {"a": 6.139, "b": 3.752, "c": 7.205}, "sites": [[{"Ca": 0.75, "Ba": 0.25}, "4c", 0.2511, 0.25, 0.1063], ["F", "4c", 0.3535, 0.25, 0.4243], ["F", "4c", 0.4817, 0.25, 0.8356]], "relaxed_in": "r²SCAN", "starting_structure": "one between the relaxed CaF2 and BaF2, both begun in the structure of CaF2, which is a calculated one from the Materials Project"}, "ground_state": {"method": "r²SCAN", "program": "dft", "energy_above_hull_meV_per_atom": 65}, "notes_on_the_results": {"notes": ["The valence top has only 25% of its weight at Γ, unlike an end member's, so the gap counts as neither direct nor indirect. It may be narrower in a larger cell.", "The bowing has no value, since a band edge is unlike the end members'. Taken as they stand, the gaps would give 2.70 eV.", "Among measured and predicted phases the hull is of CaF2 (Fm-3m) and BaF2 (Fm-3m), and lies 31 meV per atom below the end members in this structure, from which the mixing energy is taken.", "The structure is the supercell's average, in CaF2's symmetry, and the atoms lie up to 0.69 Å from its sites. A learned potential took the relaxation's first steps, and DFT finished it."], "on_the_method": {"known_error": "In our tests on 19 halides to which it gave over 6 eV, HSE06 was 2 eV narrower than the measured gap on average."}}, "run_times": {"this_property": ["r²SCAN single point, 2 runs (12 atoms): 6 s (60 k-points, spin-polarised) and 7 s (270 k-points) on 4 vCPUs (Intel Xeon).", "r²SCAN relaxation (12 atoms, 60 k-points, 5 steps): 8 s on 4 vCPUs (Intel Xeon).", "r²SCAN single point with band energies, 2 runs (12 atoms, 60 k-points): 7 s (bands at 4 k-points) and 10 s (bands at 102 k-points) on 4 vCPUs.", "The learned potential PET-MAD, first guess at the structure, which DFT may not use (12 atoms): 8 s on 4 vCPUs (AMD EPYC).", "r²SCAN single point, 4 runs (12 atoms): from 8 s (80 k-points) to 17 s (200 k-points) on 4 vCPUs (Intel Xeon), summing to 48 s.", "r²SCAN relaxation (12 atoms, 54 k-points, 5 steps): 16 s on 4 vCPUs (Intel Xeon).", "r²SCAN relaxation (120 atoms, 2×2×2 k-mesh, 5 steps): 2.1 min on 16 vCPUs (Intel Xeon).", "r²SCAN single point with band energies, 2 runs: 7 s (12 atoms, 54 k-points, bands at 84 k-points) and 23 s (120 atoms, 1 k-point, bands at 1 k-point) on 16 vCPUs (Intel Xeon).", "r²SCAN single point with band energies, 3 runs (12 atoms): from 5 s (10 k-points, bands at 1 k-point) to 8 s (54 k-points, bands at 4 k-points) on 4 vCPUs (Intel Xeon), summing to 19 s.", "The learned potential PET-MAD, relaxations of the shaken end members, with the choice of their supercell (120 atoms): 41 s on 4 vCPUs (Intel Xeon).", "HSE06 single point with band energies, 4 runs (12 atoms, bands at 1 k-point): from 12 s (32 k-points) to 20 s (10 k-points) on 16 vCPUs (Intel Xeon), summing to 59 s.", "icet and the learned potential PET-MAD, search for a special quasirandom structure, and its relaxation to start DFT from (120 atoms): 1.9 min on 4 vCPUs (AMD EPYC).", "r²SCAN+SOC single point with band energies, 2 runs (12 atoms, 10 k-points, bands at 1 k-point): 11 to 15 s each on 4 vCPUs (Intel Xeon).", "HSE06 single point with unfolded bands (120 atoms, 1 k-point, bands at 1 k-point): 26 min on 16 vCPUs (Intel Xeon).", "Together these used 8.3 vCPU-hours.", "Its runs, timed or not, include those on its pure end members."]}}